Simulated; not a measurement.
{"molecule": "NbI3", "what": "How niobium triiodide ionises, takes up an electron and breaks into ions, in the gas", "formula": "I3Nb", "about": "Each species is calculated as one molecule in vacuum, in its lowest form found. Molecules are chosen to fill series, and some have never been made.", "series": ["The ions of MI3, in the gas", "The ions of NbX3, in the gas", "The ions of NbIₙ, in the gas", "Ions by the loss of I from MI3, in the gas", "Ions by the loss of X from NbX3, in the gas", "Ions by the loss of I from NbIₙ, in the gas"], "method": {"program": "PySCF 2.15.1, with density fitting. Our own code converges most of its orbitals, by direct minimisation, moves the atoms, and does some of its sums in a faster order.", "structures": "Relaxed in ωB97X-D3(BJ) and def2-TZVP (def2-SVP on C and H past 12 atoms), with core potentials beyond Kr, and with diffuse s and p functions for an anion. Differences of its forces gave the harmonic vibrations. Hirshfeld's charges and spins rest on spherical, spin-restricted Hartree–Fock atoms in their ground configurations, with fractional fillings.", "search": "A neutral's shapes, conformers and spins were searched with the learned potential OrbMol-v2, and then with DFT. Each ion was relaxed in its likely spins, first in def2-SVP, from the neutral's structure, from forms that the potential proposed and, with up to 8 atoms, from stretched and bent ones. It's the lowest form that any start reached, even if its bonds changed. Other isomers weren't searched for, and may lie lower.", "energies": "Differences of single points on those structures, with all electrons and scalar relativity (X2C), in x2c-TZVPPall with diffuse s, p and d functions (on H, x2c-TZVPall with a diffuse s). Each electronic state is the lowest found in ωB97X-D3(BJ), and the other methods start from it. Open shells are unrestricted, and so is a singlet where that was found to lower it. The main method is ωB97M-V, whose VV10 term is added after convergence, and B2GP-PLYP is a double hybrid. Each species has the spin that is lowest in ωB97M-V, unless all three other functionals put another lower. PBE0, and r²SCAN more so, tend to spread a hole or an extra electron too widely, which makes such ions too stable. An anion counts only if it holds its electron, in ωB97M-V and at its own structure, since the energy of one that doesn't depends on the basis.", "CCSD(T)": "On BHandHLYP's determinant of the same state, in x2c-QZVPPall with diffuse s to f functions (on H, x2c-TZVPPall with diffuse s and p). The empty orbitals are cut to the natural ones with fillings over about 10⁻⁴, and MP2 adds the rest. The valence is correlated, with the outer core of groups 1 to 12 and the filled d shell of groups 13 and 14. It isn't extrapolated to a complete basis.", "shared_terms": "Every method's value includes the same spin–orbit shift, from two-component X2C with Boettger's screening, in a split-valence basis, with 30% exact and 70% non-collinear Slater exchange, whose spin part is scaled where a transition metal's spin would otherwise change. In tests that scaling itself lowered a state by up to 0.14 eV (2% of an ionisation energy), and which states had it isn't recorded. The shift can also miss much of a degenerate level's lowering, which matters most in small radicals of heavy metals. Adiabatic values and thresholds are for 0 K, with the same unscaled zero-point energies. Vertical ones have none. An affinity is positive where the anion lies below the neutral.", "neutrals_whose_search_was_refined_in_PBE0-D3(BJ)_in_dft": ["NbI3", "NbI2"]}, "checks_against_measurements": ["On 24 measured vertical ionisation energies of transition metals' compounds (d⁰ and d¹⁰ halides and oxides, metallocenes and two carbonyls), ωB97M-V is off by a mean of 0.22 eV (2.3%), which passes the limit of 5% that was set beforehand, as do its trends. It had no case like this one, so this counts as unchecked.", "On 23 measured adiabatic ionisation energies of transition metals' compounds (small oxides, carbonyls, Cp compounds and three monofluorides), ωB97M-V is off by a mean of 0.22 eV (2.9%), which passes the limit of 5% that was set beforehand, as do its trends. It had no case like this one, so this counts as unchecked.", "On 36 measured adiabatic electron affinities of transition metals' compounds (mostly oxides and carbonyls, with only two halides), ωB97M-V is off by a mean of 0.20 eV (9.8%), which passes the limit of 12% that was set beforehand, as do its trends. It had no case like this one, so this counts as unchecked.", "On 14 measured vertical detachment energies (two thirds of them of metal halides' closed-shell anions), ωB97M-V is off by a mean of 0.13 eV (2.7%), but that is too few to judge. It gave no value for 1 more. Its mean signed error is -2.0%, and its largest is 0.22 eV. Its differences between related molecules are 17% off, and 5 of the 5 that are clearly not zero have the right sign. The other methods' mean errors are PBE0-D3(BJ) 11.1% on 14, r²SCAN-D4 15.0% on 14, B2GP-PLYP-D3(BJ) 5.4% on 14, CCSD(T) 1.2% on 14.", "On 16 measured thresholds of dissociative ionisation (of halomethanes, three hydrides and three carbonyls), ωB97M-V is off by a mean of 0.25 eV (2.1%), which passes the limit of 3% that was set beforehand, as do its trends. It had no case like this one, so this counts as unchecked.", "Vertical affinities and the other thresholds have no check of their own."], "check_of_the_search": "120 of these molecules, of up to 25 atoms, were drawn at random and calculated again from other starts, with twice the search. Of 63 main-group ones, 59 kept their ionisation energies and adiabatic affinity within 0.05 eV (about 0.5% of an ionisation energy), and in 1 a value changed by over 0.2 eV or only one search found the ion. Of 57 with a transition metal, 54 kept their ionisation energies and adiabatic affinity within 0.05 eV (about 0.5% of an ionisation energy), and in none a value changed by over 0.2 eV or only one search found the ion.", "check_in_a_second_code": "Psi4 1.11 repeated ωB97M-V's single points for 56 small molecules drawn at random, from its own first guess and with no search for the electronic state. Of 99 adiabatic ionisation energies and affinities, 88 agree within 0.02 eV (about 0.2% of an ionisation energy, or 1% of an affinity), and 9 differ by over 0.1 eV. In 8 of those Psi4's total energies are the higher, as they would be if it stopped in a higher state. The median difference is 0.3 meV. ", "doubts": ["ωB97X-D3(BJ)'s bonds from iodine to heavy atoms are often 1 to 2% shorter than PBE0-D3(BJ)'s, and probably too short and stiff. We estimate that this lowers every method's vertical affinity and detachment energy by about 0.05 eV for each iodine, and by up to 0.3 eV (10 to 17%) in SnI4.", "Some of these results are doubtful; see the notes after them."], "ionisation": {"vertical_ionisation_energy": {"eV": {"ωB97M-V": 7.73, "PBE0-D3(BJ)": 7.48, "r²SCAN-D4": 7.28, "B2GP-PLYP-D3(BJ)": 7.16, "CCSD(T)": 7.3}, "agreement": "They agree on its sign, and span 0.57 eV (7% of ωB97M-V's).", "of_which_eV": {"spin–orbit": -0.05}}, "adiabatic_ionisation_energy": {"eV": {"ωB97M-V": 7.66, "PBE0-D3(BJ)": 7.44, "r²SCAN-D4": 7.31, "B2GP-PLYP-D3(BJ)": 7.15, "CCSD(T)": 7.33}, "agreement": "They agree on its sign, and span 0.51 eV (7% of ωB97M-V's).", "of_which_eV": {"zero-point": 0.01, "spin–orbit": -0.04}}, "the_ion's_relaxation_from_the_neutral's_structure_in_ωB97M-V_eV": -0.09, "the_orbital_that_is_emptied_in_ωB97M-V": {"percent_on": {"Nb 4d": 70, "I 5p": 27}, "rms_radius_Å": 1.8, "without_that_electron_it_is_a": "doublet"}}, "attachment": {"vertical_electron_affinity": {"eV": {"ωB97M-V": 2.38, "PBE0-D3(BJ)": 2.27, "r²SCAN-D4": 2.13, "B2GP-PLYP-D3(BJ)": 2.12, "CCSD(T)": 2.21}, "agreement": "They agree on its sign, and span 0.26 eV (11% of ωB97M-V's).", "of_which_eV": {"spin–orbit": -0.04}}, "adiabatic_electron_affinity": {"eV": {"ωB97M-V": 2.7, "PBE0-D3(BJ)": 2.54, "r²SCAN-D4": 2.45, "B2GP-PLYP-D3(BJ)": 2.38, "CCSD(T)": 2.52}, "agreement": "They agree on its sign, and span 0.32 eV (12% of ωB97M-V's).", "of_which_eV": {"zero-point": 0.01, "spin–orbit": -0.04}}, "anion's_vertical_detachment_energy": {"eV": {"ωB97M-V": 2.8, "PBE0-D3(BJ)": 2.66, "r²SCAN-D4": 2.53, "B2GP-PLYP-D3(BJ)": 2.51, "CCSD(T)": 2.59}, "agreement": "They agree on its sign, and span 0.29 eV (10% of ωB97M-V's).", "of_which_eV": {"spin–orbit": -0.05}}, "the_ion's_relaxation_from_the_neutral's_structure_in_ωB97M-V_eV": -0.31, "the_extra_electron's_orbital_in_the_relaxed_anion_in_ωB97M-V": {"percent_on": {"Nb 4d": 80, "I 5p": 17}, "rms_radius_Å": 1.7, "without_that_electron_it_is_a": "triplet"}}, "breaking": {"a_threshold_is": "The least energy that an electron has to bring, for two parts at rest in their lowest forms. An ion can appear later than that, since no barrier or rate of breaking is calculated, and attachment happens only at the molecule's resonances, which aren't calculated either. A negative threshold means that the step gives out energy. To break a bond into neutrals or an ion pair, an electron usually has to excite the molecule first, which can take several eV more than the energy given. Only the breaks that are listed were calculated, and another, such as one within a ligand or the loss of H2 or HX, may need less.", "breaks": [{"parts": [{"species": "NbI2", "name": "niobium diiodide", "spins": {"NbI2": "quartet", "NbI2⁺": "triplet", "NbI2⁻": "quintet"}, "in_ωB97M-V_eV": {"adiabatic ionisation energy": 7.73, "adiabatic electron affinity": 2.04}}, {"species": "I", "name": "iodine atom", "spins": {"I": "doublet", "I⁺": "triplet", "I⁻": "singlet"}, "in_ωB97M-V_eV": {"adiabatic ionisation energy": 10.32, "adiabatic electron affinity": 2.92}}], "thresholds": [{"bond dissociation energy at 0 K": "NbI3 → NbI2 + I", "eV": {"ωB97M-V": 2.83, "PBE0-D3(BJ)": 2.97, "r²SCAN-D4": 3.02, "B2GP-PLYP-D3(BJ)": 3.08, "CCSD(T)": 2.89}, "agreement": "They agree on its sign, and span 0.25 eV (9% of ωB97M-V's).", "of_which_eV": {"zero-point": -0.02, "spin–orbit": -0.27}}, {"dissociative ionisation": "e⁻ + NbI3 → NbI2⁺ + I + 2 e⁻", "eV": {"ωB97M-V": 10.56, "PBE0-D3(BJ)": 10.6, "r²SCAN-D4": 10.57, "B2GP-PLYP-D3(BJ)": 10.58, "CCSD(T)": 10.55}, "agreement": "They agree on its sign, and span 0.05 eV (0% of ωB97M-V's).", "of_which_eV": {"zero-point": -0.01, "spin–orbit": -0.32}, "dissociation_energy_of_NbI3⁺_into_these_in_ωB97M-V_eV": 2.9}, {"dissociative ionisation": "e⁻ + NbI3 → NbI2 + I⁺ + 2 e⁻", "eV": {"ωB97M-V": 13.15, "PBE0-D3(BJ)": 13.33, "r²SCAN-D4": 13.4, "B2GP-PLYP-D3(BJ)": 13.35, "CCSD(T)": 13.15}, "agreement": "They agree on its sign, and span 0.25 eV (2% of ωB97M-V's).", "of_which_eV": {"zero-point": -0.02, "spin–orbit": -0.48}, "dissociation_energy_of_NbI3⁺_into_these_in_ωB97M-V_eV": 5.49}, {"dissociative attachment": "e⁻ + NbI3 → NbI2⁻ + I", "eV": {"ωB97M-V": 0.79, "PBE0-D3(BJ)": 0.95, "r²SCAN-D4": 1.03, "B2GP-PLYP-D3(BJ)": 1.2, "CCSD(T)": 0.96}, "agreement": "They agree on its sign, and span 0.41 eV (52% of ωB97M-V's).", "of_which_eV": {"zero-point": -0.03, "spin–orbit": -0.32}, "dissociation_energy_of_NbI3⁻_into_these_in_ωB97M-V_eV": 3.48}, {"dissociative attachment": "e⁻ + NbI3 → NbI2 + I⁻", "eV": {"ωB97M-V": -0.1, "PBE0-D3(BJ)": 0.0, "r²SCAN-D4": 0.02, "B2GP-PLYP-D3(BJ)": 0.17, "CCSD(T)": -0.05}, "agreement": "They disagree on its sign, and span 0.27 eV (270% of ωB97M-V's).", "of_which_eV": {"zero-point": -0.02, "spin–orbit": 0.04}, "dissociation_energy_of_NbI3⁻_into_these_in_ωB97M-V_eV": 2.6}, {"ion pair": "e⁻ + NbI3 → NbI2⁺ + I⁻ + e⁻", "eV": {"ωB97M-V": 7.64, "PBE0-D3(BJ)": 7.63, "r²SCAN-D4": 7.57, "B2GP-PLYP-D3(BJ)": 7.66, "CCSD(T)": 7.61}, "agreement": "They agree on its sign, and span 0.09 eV (1% of ωB97M-V's).", "of_which_eV": {"zero-point": -0.01, "spin–orbit": -0.01}}]}], "notes": ["In ωB97M-V the lowest dissociative ionisation here is e⁻ + NbI3 → NbI2⁺ + I + 2 e⁻, at 10.56 eV. It's the lowest in the other methods too.", "In ωB97M-V the lowest dissociative attachment here is e⁻ + NbI3 → NbI2 + I⁻, at -0.10 eV. It's the lowest in the other methods too."]}, "structures": [{"species": "NbI3", "spin": "triplet", "⟨S²⟩_in_ωB97M-V": 2.01, "spins_relaxed": ["singlet", "triplet"], "electronic_energies_of_other_low_spins_over_this_one_eV": {"singlet": {"ωB97M-V": 0.24, "PBE0-D3(BJ)": 0.28, "r²SCAN-D4": 0.23, "B2GP-PLYP-D3(BJ)": 0.24, "note": "This is a mixture of spins (⟨S²⟩ is 0.87 in ωB97M-V), so the pure singlet's gap may differ much. It's probably about twice as large."}}, "in_ωB97X-D3(BJ)": {"parts": [{"part": "Nb", "count": 1, "Hirshfeld_charge_e": 0.4, "Hirshfeld_spin": 1.83}, {"part": "I", "count": 1, "distances_Å": {"Nb–I": 2.587}, "Hirshfeld_charge_e": -0.1, "Hirshfeld_spin": 0.01}, {"part": "I", "count": 2, "distances_Å": {"Nb–I": 2.602}, "Hirshfeld_charge_e": -0.15, "Hirshfeld_spin": 0.08}], "angles_degrees": {"I–Nb–I": [113, 124]}, "zero_point_energy_eV": 0.053, "harmonic_wavenumbers_cm⁻¹": "26 40 46 175 256 304", "atoms_Å": "Nb 0.000 0.000 0.000; I 0.501 1.565 -1.998; I 1.764 -0.645 1.801; I -2.317 -1.109 0.415"}}, {"species": "NbI3⁺", "spin": "doublet", "⟨S²⟩_in_ωB97M-V": 0.76, "spins_relaxed": ["doublet", "quartet"], "starts_relaxed": {"by the learned potential": 22, "by DFT": 8}, "in_ωB97X-D3(BJ)": {"parts": [{"part": "Nb", "count": 1, "Hirshfeld_charge_e": 0.59, "Hirshfeld_spin": 1.04}, {"part": "I", "count": 3, "distances_Å": {"Nb–I": 2.514}, "Hirshfeld_charge_e": 0.14, "Hirshfeld_spin": -0.01}], "angles_degrees": {"I–Nb–I": [120]}, "zero_point_energy_eV": 0.062, "harmonic_wavenumbers_cm⁻¹": "22i 50 51 203 344 344", "atoms_Å": "Nb 0.000 0.000 0.000; I 0.458 1.572 -1.907; I 1.801 -0.473 1.689; I -2.299 -0.971 0.302"}}, {"species": "NbI3⁻", "spin": "quartet", "⟨S²⟩_in_ωB97M-V": 3.76, "spins_relaxed": ["doublet", "quartet"], "electronic_energies_of_other_low_spins_over_this_one_eV": {"doublet": {"ωB97M-V": 0.57, "PBE0-D3(BJ)": 0.59, "r²SCAN-D4": 0.51, "B2GP-PLYP-D3(BJ)": 0.57, "note": "This is a mixture of spins (⟨S²⟩ is 1.73 in ωB97M-V), so the pure doublet's gap may differ much."}}, "starts_relaxed": {"by the learned potential": 36, "by DFT": 14}, "in_ωB97X-D3(BJ)": {"parts": [{"part": "Nb", "count": 1, "Hirshfeld_charge_e": 0.13, "Hirshfeld_spin": 2.68}, {"part": "I", "count": 3, "distances_Å": {"Nb–I": 2.704}, "Hirshfeld_charge_e": -0.38, "Hirshfeld_spin": 0.11}], "angles_degrees": {"I–Nb–I": [118, 119]}, "zero_point_energy_eV": 0.046, "harmonic_wavenumbers_cm⁻¹": "34 35 45 146 239 239", "atoms_Å": "Nb 0.000 0.000 0.000; I 0.407 1.946 -1.833; I 1.841 -0.348 1.950; I -2.531 -0.843 0.446"}}], "notes_on_the_results": {"doubts": ["ωB97M-V is 0.42 eV from CCSD(T) for the vertical ionisation energy, so the main value is unsure.", "The spin–orbit shift, which is only rough for a transition metal's ions, is 0.48 eV for e⁻ + NbI3 → NbI2 + I⁺ + 2 e⁻ (and over 0.3 eV for 2 more thresholds)."]}, "run_times": ["ωB97X-D3(BJ) relaxations of a neutral species, with its vibrations, and its single points in four functionals and with spin–orbit coupling, and its ions at that structure, its Hartree–Fock orbitals and its dipole in small fields, in PySCF (4 atoms): 1,574 s on 8 vCPUs (AMD EPYC).", "CCSD(T) in a quadruple-zeta basis, in PySCF, 6 runs (4 atoms): 420 to 1,025 s each on 16 vCPUs (AMD EPYC, Intel Xeon).", "search over the ions' shapes, conformers and spins, with the learned potential OrbMol-v2, 2 runs (3 to 4 atoms): 15 to 17 s each on 4 vCPUs (AMD EPYC).", "ωB97X-D3(BJ) relaxations of a cation, with its vibrations, and its single points in four functionals and with spin–orbit coupling, in PySCF (4 atoms): 820 s on 8 vCPUs (AMD EPYC).", "ωB97X-D3(BJ) relaxations of an anion, with its vibrations, and its single points in four functionals and with spin–orbit coupling, in PySCF (4 atoms): 1,877 s on 8 vCPUs (AMD EPYC).", "ωB97X-D3(BJ) relaxations of a neutral species, with its vibrations, and its single points in four functionals and with spin–orbit coupling, and its ions at that structure, its Hartree–Fock orbitals and its dipole in small fields, in PySCF, 2 runs (1 to 3 atoms): 43 to 1,441 s each on 4 vCPUs (AMD EPYC).", "CCSD(T) in a quadruple-zeta basis, in PySCF, 6 runs (3 atoms): 243 to 428 s each on 8 vCPUs (AMD EPYC).", "ωB97X-D3(BJ) relaxations of a cation, with its vibrations, and its single points in four functionals and with spin–orbit coupling, in PySCF, 2 runs (1 to 3 atoms): 61 to 1,167 s each on 4 vCPUs (AMD EPYC).", "ωB97X-D3(BJ) relaxations of an anion, with its vibrations, and its single points in four functionals and with spin–orbit coupling, in PySCF, 2 runs (1 to 3 atoms): 39 to 1,718 s each on 4 vCPUs (AMD EPYC).", "CCSD(T) in a quadruple-zeta basis, in PySCF, 3 runs (1 atoms): 11 to 45 s each on 4 vCPUs (AMD EPYC)."]}